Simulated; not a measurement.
{"formula": "GdHoH2I4", "space_group": "P-6m2", "property": "magnetic ground state among collinear orders", "method": {"name": "r²SCAN+rVV10", "program": "our DFT code", "known_error": "On compounds whose moments are Gd's in our tests, it told rightly whether a magnet has a net moment or is an antiferromagnet in 74 of 88, and gave a net moment to 14 of the 68 antiferromagnets. Its competing phases and elements may have used any of our builds. Put on one zero, their energies agreed within 0.13 meV per atom in nine of ten, but about one magnetic run in fifty ended in another state."}, "notes": ["The moments are spins alone, and a site's is that within a sphere whose radius is about 0.4 of its atom's shortest bond.", "Ho is calculated as trivalent, with its 4f electrons held in the core, so their moment and levels are left out. Its PAW file is pslibrary's, regenerated with an added f projector that was set by agreement with VASP.", "The ground state leaves out spin–orbit coupling, which may narrow its gap.", "The gap in r²SCAN+rVV10 is usually too narrow, but the 4f levels that are left out, above all Pr's and Tb's, can really lie inside a wide gap, and make the real one narrower still.", "The nearest spins form triangles, whose three spins can't all be opposed. So a non-collinear order, which this search leaves out, may be lower."], "caution": "Some of these results are doubtful; see the notes after them.", "values": {"magnetic_order_without_the_4f_moments_of_Ho": "antiferromagnetic", "kind_of_order_is_decided_in_this_method": true, "net_moment_without_the_4f_moments_of_Ho_μB_per_formula_unit": 0.0, "site_moments_without_the_4f_moments_of_Ho_μB": {"Gd": [6.89, -6.89]}, "list_of_orders": [{"order": "the ground state's order (spins opposed in 2/3 of the Gd–Gd pairs at 3.99 Å, 1/3 at 6.90 Å and all at 15.43 Å)", "energy_meV_per_magnetic_atom": -2.2}, {"order": "spins opposed in 2/3 of the Gd–Gd pairs at 3.99 Å, 2/3 at 6.90 Å and all at 15.43 Å", "energy_meV_per_magnetic_atom": -2.1}, {"order": "spins opposed in 2/3 of the Gd–Gd pairs at 3.99 Å, 2/3 at 6.90 Å and none at 15.43 Å", "energy_meV_per_magnetic_atom": -2.1}, {"order": "parallel spins", "energy_meV_per_magnetic_atom": 0}]}, "structure": {"cell": {"a": 3.986, "c": 15.428}, "sites": [["Gd", "1a", 0, 0, 0], ["Ho", "1b", 0, 0, 0.5], ["H", "1c", "1/3", "2/3", 0], ["H", "1f", "2/3", "1/3", 0.5], ["I", "2h", "1/3", "2/3", 0.3648], ["I", "2i", "2/3", "1/3", 0.1383]], "relaxed_in": "r²SCAN+rVV10", "starting_structure": "a calculated one from the Open Quantum Materials Database"}, "ground_state": {"method": "r²SCAN+rVV10", "program": "our DFT code", "energy_above_hull_meV_per_atom": 1}, "notes_on_the_results": {"notes": ["By their coarse meshes of k-points, the list's energies can be several meV off.", "Spins are opposed in 2/3 of the Gd–Gd pairs at 3.99 Å.", "This is the lowest state found from five collinear starts. The list's distances and energies, per Gd, are from rougher runs with fewer k-points, on the structure relaxed from parallel spins. With the full k-points, and relaxed only where that promised a gain, this state lies 2.2 meV per Gd below parallel spins. Relaxing this order promised next to no gain, so its structure is the one to which the parallel start relaxed. The list leaves out further states, from 0.0 up.", "A further run with spin–orbit coupling gave no result, since in it the electrons did not reach self-consistency."]}}